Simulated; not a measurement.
{"material": "amorphous In₇₀Ge₂₄Zr₆ oxide", "nominal_atomic_percent": {"Ge": 9.06, "In": 26.42, "O": 62.26, "Zr": 2.26}, "how_its_cells_were_made": "The learned potential PET-MAD-S 1.6 cooled 6 melts of about 98 atoms (starting temperature 3400 to 3900 K) at 75 to 85 K/ps, with its pressure corrected to DFT's, to 45% of their starting temperature, and then to 300 K in a few ps. VASP, in r²SCAN+rVV10 without spin, then relaxed each glass's atoms and volume at 0 K. Springs kept the hot anions from pairing. So fast a quench leaves more disorder than a real glass has, and the composition may really crystallise or unmix.", "cells": 6, "density": {"method": "The volume that VASP's r²SCAN+rVV10 gave after the learned potential's quench.", "known_error": "It was 4% from the measured density (root mean square) in 45 oxide glasses and dense films.", "g_per_cm3": 6.21}, "thermal_conductivity": {"method": "Calculated by the harmonic theory of Allen and Feldman, in r²SCAN+rVV10 without spin, by our plane-wave PAW DFT code. That relaxed each cell's atoms again at its volume, to 0.003 eV/Å, and found its force constants by perturbation theory, at 500 eV and Γ. They were interpolated to 4×4×4 wavevectors, with the long-ranged forces of the Born charges. A mode's diffusivity sums its couplings to the others by the heat flux, and we gave that sum's delta function a Gaussian's standard deviation of 1 to 1.1 meV, which is four spacings of the lower half of the modes. The modes have Bose–Einstein statistics, and the structure is frozen at every temperature. Anharmonicity, the long free paths of sound waves, any electrons' heat and a film's interfaces are left out.", "known_error": "It usually reads low, and it failed its check on films. For about 55 bulk oxide glasses at room temperature, it gave a median 0.8 of the measured value, and 0.65 to 1.1 for eight in ten. About a quarter of those were measured as diffusivities, which we multiplied by our own heat capacities. For 19 oxide and nitride films the median was 0.8 too, but that range was 0.5 to 1.6, and it predicted the changes between one laboratory's films no better than assuming none. In–Zn and In–Ga–Zn oxides read 0.45 to 0.75, and no oxide of Hf or Zr could be checked. Other temperatures are nearly unchecked, and the cold values can be much lower still, as Si₃N₄'s was at 100 K.", "numerical_tests": "In tests on three to fourteen oxide cells each, other k-points, a higher cutoff or HSE06 moved the value at 300 K by under 2%. Twice the atoms moved Al₂O₃'s by 2%, and SiO₂'s by −1 ± 8%. VASP's force constants, with our own sum, agreed within 3% in two cells.", "cautions": ["Some of these results are doubtful; see the notes after them."], "at_300_k_w_per_m_k": 0.737, "its_standard_error_over_the_cells": 0.009, "by_cell_at_300_k_w_per_m_k": {"1": 0.714, "2": 0.759, "3": 0.716, "4": 0.763, "5": 0.729, "6": 0.738}, "thermal_diffusivity_at_300_k_mm2_per_s": 0.303, "by_temperature_w_per_m_k": {"100 K": 0.429, "150 K": 0.555, "200 K": 0.64, "250 K": 0.697, "300 K": 0.737, "400 K": 0.785, "500 K": 0.811, "600 K": 0.827}, "notes_on_the_results": {"cautions": ["In cell 4, the Bragg reflections are near or over our limit for a glass, so there may be some crystalline order."]}}, "minimum_thermal_conductivity": {"method": "Cahill and Pohl's formula, for comparison, with the speeds of sound from Voigt's averages of VASP's r²SCAN+rVV10 elastic constants. For those a learned potential proposed how the ions follow a strain.", "known_error": "For about 75 oxides and nitrides, the value at 300 K was a median 1.0 times the measured one, and 0.7 to 1.6 for eight in ten. Such cells' Young's moduli average about a fifth under the measured ones, so the speeds are probably a tenth low.", "longitudinal_and_transverse_speeds_km_per_s": [4.86, 2.45], "at_300_k_w_per_m_k": 0.88, "at_high_temperature_w_per_m_k": 0.98}, "thermodynamics": {"method": "Our harmonic sums over the same r²SCAN+rVV10 modes of our DFT code, at constant volume.", "known_error": "They weren't checked against measurements. They leave out anharmonicity, expansion, the glass transition and the configurational entropy.", "heat_capacity_j_per_g_k": {"100 K": 0.175, "150 K": 0.254, "200 K": 0.314, "250 K": 0.358, "300 K": 0.391, "400 K": 0.433, "500 K": 0.457, "600 K": 0.472}, "vibrational_entropy_at_300_k_j_per_k_and_mole_of_atoms": 21.3, "zero_point_energy_mev_per_atom": 65.7}, "vibrations": {"method": "Our sums over the same harmonic r²SCAN+rVV10 modes and Allen–Feldman diffusivities of our DFT code, with the cells pooled. A participation ratio is 1 where all atoms share a mode's energy equally.", "known_error": "They weren't checked against measurements. In four cells of various glasses, VASP's wavenumbers agreed within about 5 cm⁻¹ (root mean square). So small a cell describes the lowest band poorly, and overstates a localised mode's participation ratio.", "columns": ["per cent of the modes", "their mean diffusivity in mm²/s", "per cent of the conductivity at 300 K", "their mean participation ratio at Γ", "per cent of the infrared intensity at Γ, by the Born charges of every cell"], "by_wavenumber_per_cm": {"0 to 50": [2.0, 0.793, 6.8, 0.19, 0.2], "50 to 100": [9.0, 0.493, 18.9, 0.27, 1.2], "100 to 150": [11.2, 0.413, 19.3, 0.33, 2.4], "150 to 200": [9.9, 0.353, 14.2, 0.38, 4.6], "200 to 250": [8.7, 0.271, 9.2, 0.39, 5.3], "250 to 300": [7.5, 0.214, 6.0, 0.36, 6.9], "300 to 350": [6.8, 0.203, 4.9, 0.32, 8.1], "350 to 400": [6.3, 0.207, 4.3, 0.27, 10.7], "400 to 450": [5.8, 0.223, 4.0, 0.26, 13.3], "450 to 500": [5.9, 0.218, 3.7, 0.25, 10.1], "500 to 550": [5.5, 0.224, 3.2, 0.22, 9.3], "550 to 600": [4.8, 0.187, 2.1, 0.18, 5.8], "600 to 650": [3.7, 0.159, 1.3, 0.14, 4.8], "650 to 700": [3.4, 0.123, 0.8, 0.12, 4.6], "700 to 750": [3.5, 0.112, 0.7, 0.1, 5.5], "750 to 800": [3.2, 0.09, 0.4, 0.08, 4.3], "800 to 850": [1.9, 0.05, 0.1, 0.04, 1.8], "850 to 900": [0.7, 0.027, 0.0, 0.02, 1.0]}}, "dielectric_response": {"method": "Perturbation theory in r²SCAN+rVV10 by our DFT code, on a shifted 2×2×2 mesh, with the ions' part from the harmonic modes at Γ. One soft mode can dominate that part in a cell, so these are medians over every cell.", "known_error": "These weren't themselves checked against measurements. In 356 oxide cells both constants were a median 2% above those of a method in VASP, whose static constant erred by about 25% against measured oxides. That one was 1.6 to 1.8 times too high for five of nine films with much La or Zr, and only 0.4 to 0.6 of the four highest measured constants, those of Nb₂O₅, SrTa₂O₆, LaLuO₃ and a bismuth borate.", "electronic_dielectric_constant": 4.13, "static_dielectric_constant": 14.9, "mean_born_charges_e": {"Ge": 3.5, "In": 3.31, "O": -2.09, "Zr": 4.7}}, "run_times": ["r²SCAN+rVV10 relaxation, perturbation theory with a field and Allen–Feldman sums in our DFT code, 6 runs (98 to 101 atoms): 572 to 691 s each on 16 vCPUs (AMD EPYC)."]}